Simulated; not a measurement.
{"formula": "ZnGa2Se4", "space_group": "I-4", "property": "relaxed structure and ground state", "method": {"name": "PBE0", "program": "dft", "in_general": "The crystal is relaxed with density functional theory in a plane-wave PAW code, using PBE0, a hybrid functional with a quarter of exact exchange, with spin. DFT starts from a learned potential's guess (PET-MAD or PET-OMat) where that lies near the starting structure, and from the starting structure too where the guess goes far. A few collinear magnetic orders are tried wherever a moment survives, and the relaxation keeps the starting symmetry unless such an order lowers it. All this is at 0 K, for perfectly ordered crystals, without zero-point energy, spin–orbit coupling, a Hubbard U or long-range dispersion forces. Here r²SCAN relaxes each crystal first and searches its magnetic orders. PBE0 then relaxes it again on a coarser k-mesh, and its energy is corrected to the usual mesh by the change that r²SCAN shows between the two. In HSE06, where we tested it, that leaves an error of about 2 meV per atom in an insulator, and up to 20 in a metal. Where both functionals give a crystal no moments and a gap of over 0.15 eV, and r²SCAN shows that the coarser mesh displaces its structure, that is corrected in the same way.", "caveats": ["PBE0 is meant for wide gaps. In our tests, those that it put under 5 eV were 0.5 eV too wide on average, though ZnO's and AgCl's were a little too narrow."]}, "values": {"volume_Å3_per_atom": 24.42, "density_g_per_cm3": 5.06, "formation_energy_eV_per_atom": -0.788, "band_gap_eV": 3.13, "least_direct_gap_eV": 3.13, "magnetic_order": "none"}, "structure": {"cell": {"a": 5.592, "c": 10.932}, "sites": [["Zn", "2a", 0, 0, 0], ["Ga", "2b", 0, 0, 0.5], ["Ga", "2c", 0, 0.5, 0.25], ["Se", "8g", 0.2363, 0.2551, 0.6323]], "relaxed_in": "PBE0", "starting_structure": "a calculated one from the Materials Project", "before_relaxation": {"space_group": "I-4", "cell": {"a": 5.561, "c": 10.953}, "sites": [["Zn", "2a", 0, 0, 0], ["Ga", "2b", 0, 0, 0.5], ["Ga", "2c", 0, 0.5, 0.25], ["Se", "8g", 0.2357, 0.2572, 0.6322]]}}, "notes_on_the_results": {"notes": ["Relaxed ZnGa₂Se₄: space group I-4, 7 atoms in the primitive cell, 24.42 Å³ per atom, 5.06 g/cm³", "Neighbours: Zn has 4 Se at 2.48 Å [ZnSe₄ tetrahedron]. Ga1 has 4 Se at 2.42 Å [GaSe₄ tetrahedron]. Ga2 has 4 Se at 2.42 Å [GaSe₄ tetrahedron, angles 106 to 116°]. Se has 2 Ga at 2.42 Å and 1 Zn at 2.48 Å. The shortest Zn–Ga distance is 3.91 Å and Ga–Ga 3.91 Å.", "Formation energy: −0.788 eV per atom, from hcp Zn (space group P6_3/mmc), α-Ga (space group Cmce) and trigonal Se (space group P3_121).", "Magnetism: no moments.", "r²SCAN had relaxed the crystal to 24.21 Å³ per atom.", "Band gap (PBE0): 3.13 eV, direct, at Γ. On this structure r²SCAN's gap is 2.03 eV, and direct. PBE0 is meant for wide gaps. In our tests, those that it put under 5 eV were 0.5 eV too wide on average, though ZnO's and AgCl's were a little too narrow."]}, "run_times": {"this_calculation": ["r²SCAN single point, 4 runs (7 atoms): from 4 s (32 k-points) to 12 s (245 k-points) on 4 vCPUs (AMD EPYC), summing to 35 s.", "r²SCAN relaxation (7 atoms, 4×4×4 k-mesh, 4 steps): 11 s on 4 vCPUs (AMD EPYC).", "PBE0 relaxation (7 atoms, 32 k-points, 4 steps): 16 s on 16 vCPUs (AMD EPYC).", "r²SCAN single point with band energies, 2 runs (7 atoms, 4×4×4 k-mesh): 6 s (bands at 3 k-points) and 7 s (bands at 49 k-points) on 4 vCPUs.", "PBE0 single point (7 atoms, 4×4×4 k-mesh): 10 s on 16 vCPUs (AMD EPYC).", "Together these used 11 vCPU-minutes."]}}